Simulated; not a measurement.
{"formula": "Ca2IrSi3", "space_group": "Fmmm", "property": "Bader charges", "method": {"name": "r²SCAN, with Bader's analysis of the density", "program": "our DFT code", "known_error": "In our tests on over 100 crystals, our DFT code's and VASP's mean charges of an element differed by 0.01 e in the median, and by about 0.3 e at most, in perchlorates, where our DFT code's match a calculation with all the electrons."}, "notes": ["Sites are numbered by element in the order of the structure's list, and are given only where an element's atoms differ by 0.05 e or more.", "A Bader charge is not an oxidation state: in a salt it's usually smaller, and in an alloy it also counts how the atoms share the space.", "Our own script averages the atoms' charges, and gives any maximum of the density on a bond between two like atoms of a non-metal or metalloid to those atoms.", "Electrons between the atoms, as in an electride, count as an atom's unless the density has a maximum there.", "The values leave out spin–orbit coupling."], "structure": {"cell": {"a": 8.12, "b": 8.768, "c": 14.058}, "sites": [["Ca", "8f", 0.25, 0.25, 0.25], ["Ca", "8h", 0, 0.2424, 0], ["Ir", "8i", 0, 0, 0.1662], ["Si", "8i", 0, 0, 0.3299], ["Si", "16n", 0.2467, 0, 0.0848]], "relaxed_in": "r²SCAN", "starting_structure": "a calculated one from the Alexandria database"}, "values": {"mean_charges_e": {"Ca": 1.43, "Ir": -2.24, "Si": -0.21}, "charges_of_unlike_sites_e": {"Si1": -0.17, "Si2": -0.23}, "mean_basin_volumes_Å3": {"Ca": 13.8, "Ir": 31.9, "Si": 21.9}}, "ground_state": {"method": "r²SCAN", "program": "our DFT code", "energy_above_hull_meV_per_atom": 76, "magnetic_order": "none"}, "run_times": {"this_property": ["Our DFT code, r²SCAN single point with Bader charges (12 atoms, 360 k-points): 10 s on 16 vCPUs (AMD EPYC)."]}}